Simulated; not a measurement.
{"material": "amorphous In₄₆Zn₃₇Sn₁₇ oxide", "family": "amorphous oxide semiconductors", "design": {"base": "In", "second": "Zn", "second_percent": 37, "third": "Sn", "third_percent": 17, "fourth": null, "fourth_percent": 0}, "nominal_atomic_percent": {"In": 19.17, "O": 58.33, "Sn": 7.08, "Zn": 15.42}, "method": "One cell of this glass, which learned potentials quenched from the melt and DFT then relaxed. One cell's values scatter about the glass's. Springs kept the hot anions from pairing. So fast a quench leaves more disorder than a real glass has, and the composition may really crystallise or unmix. VASP then calculated the cells in r²SCAN+rVV10 at one k-point, without spin. A cell counts as relaxed if no force is over 0.15 eV/Å. A learned potential proposes how the ions follow a strain or a field, and directions in which it slides are pinned. That can leave one cell's modulus a fifth too high. The moduli are Voigt's averages, an upper bound. Neighbours are counted within 1.32 times the cation's usual distance to its three nearest anions, and their means are over the cations. The mean bond length averages each kind of bond's median. The formation energy is from the elements' crystals and molecules, whose runs had their own cutoff and k-meshes, with no correction. The electrons' responses are plain r²SCAN's. ε∞ is from our DFT code, by perturbation theory on a 3×3×3 mesh, with the cells as VASP had relaxed them. The ions' part of κ is VASP's, with Born charges from a finite field at one k-point. The spectrum is VASP's, of independent electrons on a 3×3×3 mesh, with the empty bands raised by HSE06's shift. Tauc's line is fitted where α is 30,000 to 200,000 per cm, and no gap is given where it ends well below the cells' lowest transitions. The index is at 633 nm, from our DFT code's ε∞, with that spectrum's dispersion.", "check_against_measurements": {"summary": "Against measurements on dense films and bulk glasses of oxides and oxynitrides, this method's mean error, and its root-mean-square error in a change, were: density 1% low and 5% (45 cases); Young's modulus 18% low and 21% (29 cases); index 1% high and 3% (34 cases); dielectric constant κ 3% low and 37% (76 cases); Tauc gap 13% low and 23% (31 cases, and 1 with no value). Over amorphous materials of all sorts, they were 1% high and 2% for 50 bond lengths, and 1% high and 13% for 53 coordination numbers. No formation energy or thermal conductivity was compared. Those cases had ε∞ from VASP's finite field at one k-point, so the index and κ with our DFT code's ε∞ haven't been compared with measurements.", "properties": {"density": {"bar": "met", "least_change_taken_as_resolved": "12%"}, "Young's modulus": {"bar": "missed, with an error in a change of 21% (23% among films), against a bar of 11% and 64% for predicting no change", "least_change_taken_as_resolved": "26%"}, "refractive index": {"bar": "missed, with an error in a change of 4.1% among films, against a bar of 3.5% and 19% for predicting no change", "least_change_taken_as_resolved": "7%"}, "dielectric constant κ": {"bar": "missed, with an error in a change of 37% (45% among films), against a bar of 15% and 90% for predicting no change", "least_change_taken_as_resolved": "57%"}, "mean bond length": {"bar": "missed, with an error in a change of 2.7% among films, against a bar of 2% and 22% for predicting no change", "least_change_taken_as_resolved": "4%"}, "mean coordination number": {"bar": "missed, with an error in a change of 13% (15% among films), against a bar of 10% and 69% for predicting no change", "least_change_taken_as_resolved": "17%"}}}, "atoms_in_the_cell": {"In": 18, "O": 56, "Sn": 7, "Zn": 15}, "density_g_per_cm3": 6.532, "youngs_modulus_gpa": 104.859, "mean_coordination": 5.175, "mean_bond_length_angstrom": 2.092, "formation_energy_ev_per_atom": -1.703, "static_dielectric_constant": 14.546, "refractive_index": 2.214, "bulk_modulus_gpa": 117.194, "shear_modulus_gpa": 38.811, "electronic_dielectric_constant": 4.524, "hse06_gap_between_levels_at_gamma_ev": 1.912, "failures": [], "structure_from_the_learned_potential": {"cubic_cell_side_angstrom": 10.715, "positions_angstrom": {"In": [[10.624, 4.911, 9.524], [0.279, 6.446, 6.618], [0.122, 7.216, 1.239], [5.663, 5.182, 2.213], [8.857, 0.265, 3.641], [5.619, 2.856, 4.774], [7.834, 5.578, 6.944], [2.409, 4.552, 1.621], [3.532, 8.045, 2.316], [3.065, 0.799, 6.508], [3.907, 2.033, 10.143], [9.633, 3.361, 1.543], [6.428, 2.19, 1.545], [5.434, 9.994, 4.415], [8.97, 0.03, 0.48], [8.421, 8.604, 5.889], [0.724, 2.847, 4.674], [2.843, 7.027, 9.448]], "O": [[10.098, 4.063, 3.501], [2.295, 3.824, 3.629], [9.145, 6.543, 5.291], [3.434, 5.458, 0.07], [7.588, 9.235, 0.895], [9.685, 5.225, 7.649], [10.557, 1.736, 0.537], [1.131, 3.25, 9.275], [4.83, 4.763, 5.506], [2.774, 2.449, 1.278], [6.213, 2.233, 6.824], [9.614, 6.842, 10.202], [10.403, 10.153, 2.082], [8.946, 6.752, 2.222], [4.674, 6.465, 8.442], [3.766, 5.936, 2.756], [3.082, 8.556, 7.92], [9.802, 1.589, 5.045], [9.104, 2.43, 7.756], [1.264, 1.219, 3.39], [6.716, 4.556, 8.412], [10.138, 8.337, 7.246], [8.833, 4.121, 10.468], [5.429, 9.07, 2.424], [5.575, 3.386, 0.081], [8.301, 1.428, 1.89], [2.122, 2.762, 6.256], [5.078, 3.198, 2.818], [1.506, 5.801, 8.309], [5.149, 9.978, 6.504], [6.276, 6.157, 0.461], [6.716, 6.392, 3.616], [7.685, 4.085, 5.349], [1.319, 0.287, 7.717], [0.502, 5.074, 0.989], [4.301, 8.099, 4.608], [2.228, 0.557, 10.261], [10.038, 10.286, 9.515], [5.183, 0.725, 0.672], [2.602, 10.089, 2.286], [7.517, 9.346, 4.128], [7.928, 10.646, 6.831], [4.223, 1.16, 4.647], [4.009, 8.337, 0.229], [3.971, 3.722, 8.7], [1.971, 6.559, 5.521], [6.769, 7.371, 6.591], [10.143, 9.589, 4.783], [2.077, 9.842, 5.364], [7.646, 4.165, 2.274], [7.105, 1.372, 4.405], [6.053, 9.417, 9.105], [1.241, 8.201, 10.257], [4.202, 0.964, 8.335], [7.37, 1.154, 9.455], [1.389, 7.768, 2.81]], "Sn": [[5.628, 9.504, 0.381], [1.094, 9.65, 3.592], [6.102, 0.377, 7.939], [8.17, 2.135, 6.033], [5.194, 5.109, 9.791], [1.442, 0.819, 1.361], [8.534, 5.348, 3.748]], "Zn": [[0.694, 1.46, 9.163], [9.007, 0.559, 8.311], [2.197, 3.939, 7.838], [5.529, 6.697, 5.137], [8.168, 5.947, 0.414], [5.162, 3.947, 7.249], [3.067, 5.308, 4.611], [5.202, 8.225, 7.803], [3.259, 2.081, 3.218], [2.237, 9.756, 9.141], [10.268, 8.355, 9.199], [7.381, 8.111, 2.559], [0.372, 9.938, 6.497], [7.807, 3.072, 9.183], [2.944, 8.169, 6.014]]}}, "structure_relaxed_by_dft": {"cubic_cell_side_angstrom": 10.667, "positions_angstrom": {"In": [[10.578, 4.9, 9.489], [0.271, 6.401, 6.569], [0.107, 7.213, 1.241], [5.629, 5.156, 2.195], [8.819, 0.246, 3.605], [5.584, 2.847, 4.757], [7.799, 5.546, 6.928], [2.382, 4.533, 1.621], [3.517, 8.004, 2.321], [3.043, 0.812, 6.488], [3.872, 2.034, 10.105], [9.594, 3.348, 1.543], [6.397, 2.175, 1.563], [5.415, 9.963, 4.393], [8.904, 0.04, 0.436], [8.382, 8.563, 5.858], [0.717, 2.836, 4.664], [2.835, 7.017, 9.416]], "O": [[10.055, 4.047, 3.499], [2.275, 3.793, 3.613], [9.109, 6.514, 5.264], [3.413, 5.436, 0.073], [7.565, 9.176, 0.875], [9.653, 5.16, 7.6], [10.499, 1.733, 0.513], [1.166, 3.269, 9.264], [4.811, 4.745, 5.494], [2.743, 2.433, 1.275], [6.194, 2.211, 6.813], [9.567, 6.812, 10.137], [10.367, 10.058, 2.021], [8.903, 6.717, 2.209], [4.648, 6.434, 8.386], [3.745, 5.907, 2.75], [3.053, 8.533, 7.881], [9.75, 1.577, 5.006], [9.087, 2.418, 7.716], [1.209, 1.199, 3.363], [6.696, 4.534, 8.396], [10.096, 8.292, 7.197], [8.789, 4.108, 10.43], [5.413, 9.028, 2.414], [5.558, 3.38, 0.1], [8.271, 1.411, 1.884], [2.123, 2.78, 6.233], [5.03, 3.18, 2.812], [1.495, 5.809, 8.271], [5.158, 9.911, 6.48], [6.234, 6.17, 0.46], [6.679, 6.356, 3.606], [7.641, 4.056, 5.326], [1.29, 0.331, 7.664], [0.483, 5.065, 0.999], [4.275, 8.073, 4.58], [2.218, 0.559, 10.205], [10.028, 10.227, 9.467], [5.163, 0.721, 0.665], [2.613, 10.054, 2.279], [7.479, 9.296, 4.104], [7.906, 10.6, 6.793], [4.192, 1.154, 4.644], [3.98, 8.291, 0.23], [3.956, 3.702, 8.672], [1.956, 6.515, 5.48], [6.747, 7.336, 6.573], [10.09, 9.536, 4.747], [2.071, 9.808, 5.342], [7.594, 4.121, 2.279], [7.045, 1.35, 4.365], [6.031, 9.359, 9.067], [1.233, 8.175, 10.241], [4.189, 0.962, 8.301], [7.383, 1.118, 9.431], [1.39, 7.726, 2.812]], "Sn": [[5.602, 9.449, 0.381], [1.092, 9.611, 3.572], [6.085, 0.366, 7.916], [8.131, 2.112, 6.001], [5.171, 5.093, 9.752], [1.42, 0.798, 1.34], [8.491, 5.321, 3.731]], "Zn": [[0.677, 1.495, 9.124], [9.023, 0.545, 8.248], [2.198, 3.964, 7.799], [5.499, 6.675, 5.12], [8.116, 5.946, 0.388], [5.145, 3.926, 7.229], [3.06, 5.265, 4.591], [5.186, 8.185, 7.741], [3.239, 2.05, 3.194], [2.184, 9.724, 9.084], [10.233, 8.307, 9.141], [7.345, 8.06, 2.542], [0.372, 9.89, 6.463], [7.789, 3.044, 9.157], [2.926, 8.12, 5.991]]}}, "run_times": ["r²SCAN response to a field in our DFT code, 4 runs (96 to 103 atoms): 26 to 30 s each on one H100."]}